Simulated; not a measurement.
{"formula": "Sc3O2S2", "space_group": "C2/m", "property": "optical response and colour of a metal", "method": {"name": "r²SCAN", "program": "dft", "known_error": "In our tests on 21 metals, its reflectance near 633 nm missed the measured one by 4 percentage points in the median, but by 19 to 28 in copper, TiN and AuAl₂, and in an earlier test by 38 in VN."}, "notes": ["The spectrum is that of independent particles, without local fields or spin–orbit coupling. The free electrons' damping isn't calculated, but taken as 0.1 eV. The transitions between bands are smeared by 0.1 eV, and their lifetimes, which would smooth peaks and dips, are left out.", "A reflectance is a flat surface's at normal incidence, and the colour is that of its mirror reflection in daylight. They and ε are means over polarisations. The film is free-standing and has that mean ε, and the sunlight is AM1.5G. The sphere is far smaller than the wavelength, and a value for a range is a mean over photon energy. The dip is the lowest clear local minimum from 390 to 750 nm, and its place is only rough.", "The lowest plasmon is taken as the first energy at which ε₁ rises through zero with an ε₂ under 2, or under 5 if that zero is sharp. The strongest peak of energy loss can lie far higher."], "values": {"unscreened_plasma_energy_of_free_electrons_eV": 2.53, "least_unscreened_plasma_energy_over_polarisations_eV": 1.48, "polarisation_of_plasmon_and_onset": "in the direction in which the crystal conducts best", "lowest_plasmon_eV": 1.76, "interband_onset_eV": null, "width_of_clear_window_above_plasmon_eV": 1.98, "reflectance_percent": {"450 nm": 12, "550 nm": 8, "633 nm": 10, "650 nm": 11}, "permittivity_at_633_nm": {"ε1": 1.9, "ε2": 2.0}, "dip_in_reflectance": {"wavelength_nm": 560, "reflectance_percent": 8}, "interband_ε2": {"0.5 eV": 13, "0.75 eV": 6.3, "1 eV": 6.2, "1.25 eV": 3.8, "1.5 eV": 3.1, "2 eV": 1.8, "3 eV": 0.31, "5 eV": 6.7}, "colour_CIELAB": {"L*": 36, "a*": 6, "b*": -10, "C*": 12}, "sunlight_absorbed_by_an_opaque_piece_percent": 74, "daylight_through_a_10_nm_film_percent": 87, "width_of_hyperbolic_range_eV": 0.47, "absorption_of_a_small_sphere_in_water_um2_per_um3": {"400 to 700 nm": 5.7, "700 to 1350 nm": 18}, "mean_interband_ε2_from_800_to_2500_nm": 5.7}, "structure": {"cell": {"a": 11.883, "b": 3.492, "c": 5.854, "beta": 113.66}, "sites": [["Sc", "2a", 0, 0, 0], ["Sc", "4i", 0.2366, 0, 0.7127], ["O", "4i", 0.1674, 0, 0.3267], ["S", "4i", 0.3977, 0, 0.1819]], "relaxed_in": "r²SCAN", "starting_structure": "a calculated one from the Alexandria database"}, "ground_state": {"method": "r²SCAN", "program": "dft", "energy_above_hull_meV_per_atom": 64, "magnetic_order": "none"}, "notes_on_the_results": {"notes": ["The free electrons' plasma energy is 2.53 eV (3.4 along b, 2.3 at 29° from a and 1.5 at 52° from c). The plasmon is given for light polarised in the direction in which the crystal conducts best. With the transitions between bands, the lowest plasmon lies at 1.76 eV, where that polarisation's ε₁ rises through zero and ε₂, with the free electrons' part, is 1.1.", "Up to 8 eV, the mean ε₂ of the transitions between bands has a local peak of 7.8 at 6.9 eV. For light polarised in the direction in which the crystal conducts best, the ε₂ of the transitions between bands is already over 1 at 0.3 eV, the lowest energy that is looked at, so no onset is given. But it falls under 1 higher up. Counting only energies below 5 eV, it stays there longest from 1.75 eV, and that stretch ends at 3.74 eV. It stays under 1 from the plasmon up to 3.74 eV, which is a clear window of 1.98 eV.", "At 633 nm, by axis, ε is 1.4 + 0.87i along b, 1.5 + 2.3i at 27° from a and 2.9 + 2.9i at 51° from c. Depending on the polarisation, the reflectance runs from 4 to 15%, a contrast of 12 points by the unrounded values.", "Between 0.5 and 5 eV, a small sphere of it in water absorbs with its most prominent peak at 1.42 eV, where its cross-section for each volume is 27 μm² per μm³ and ε is −2.9 + 2.5i for the polarisation that absorbs most. The sphere's plasmon needs ε₁ near −3.5 and a small ε₂.", "From 1.00 eV to 1.47 eV the crystal is hyperbolic: ε₁ is negative for one polarisation and positive for another, and in both larger in size than ε₂. The loss matters least at 1.17 eV, where ε is −6.1 + 4.0i along b and 4.2 + 2.8i nearly perpendicular to the ab plane. Its lower end is set by the positive ε₁, and just beyond it ε is 3.7 + 3.8i nearly perpendicular to the ab plane. Its upper end is set by the negative ε₁, and just beyond it ε is −2.2 + 2.2i along b."]}, "run_times": {"this_property": ["r²SCAN single point with independent-particle optics (7 atoms, 640 k-points, 78 bands, k·p interpolation between the k-points): 1.8 min on 4 vCPUs (Intel Xeon)."]}}